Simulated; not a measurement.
{"step": "Ga–H + H′₂ → Ga–H′ + HH′", "site": "a dangling bond on Ga, backed by three N", "place": "0.6 Å into the GaN from interface 1, the Ga face, (0001), of GaN under Si₃N₄", "stack": "Si₃N₄ on the polar faces of GaN", "series": ["a molecule that takes the H off one passivated site (at H160, a dangling bond on Ga, backed by three N) in a stack of Si₃N₄ on the polar faces of GaN, by the molecule", "the step X–H + H′₂ → X–H′ + HH′ (X is the site's own atom), at the dangling bonds in a stack of Si₃N₄ on the polar faces of GaN", "X–H + H′₂ → X–H′ + HH′ (X is the site's own atom), at the dangling bond that H160 leaves in a stack of Si₃N₄ on the polar faces of Al₀.₂₅Ga₀.₇₅N, and in stacks of the same bonding, by the channel's share of Al"], "model": "The clean cell has 292 atoms and is 11.5 × 11.5 Å in the plane. It repeats 12 Å of GaN and 11 Å of amorphous Si₃N₄, with no vacuum. In the plane the GaN has r²SCAN's lattice constant (a = 3.184 Å). The film is one small network of about 3.0 g/cm³, which stands in for the glass. 10% of its atoms are H, which its band edges and permittivity leave out. Interface 1 has 13 Ga–N bonds to the film. Interface 2 has seven N–Si bonds to the film, with three threefold N atoms left unbonded to it. Both faces' bonding was chosen by counting electrons, to fill every bond and to offset the crystal's polarisation. In r²SCAN the highest filled level, which lies mostly on N in the film, is 0.4 eV over the channel's valence edge. The cell has one twofold N atom, five fourfold N atoms and one fivefold Si atom. The cell is one of 48 networks that were annealed by switching bonds under a model of springs, with 21 H atoms on chosen sorts of site. The learned potential PET-MAD relaxed the lowest, and r²SCAN chose among eight for a low energy, a clean gap, a small field in the channel and a usual density. The cell was aged until 47 anneals and pushes with PET-MAD proposed nothing that r²SCAN put 0.01 eV lower. r²SCAN then relaxed its atoms and its period. A real interface has many local structures, and this is only one.", "method": "Plane-wave PAW DFT in our DFT code, with waves that fade out about a cutoff of 510 eV and end at 561, the one k-point (¼, ¼, ¼) and 0.01 eV of Gaussian smearing. A model of springs sketched routes for this step, with its possible partners and the sides from which they meet. A learned potential followed those, and proposed 4 routes. The meta-GGA r²SCAN took a single point at each one's top, and relaxed the ends of the lowest 2, with all atoms free in a fixed lattice. It ran a climbing-image nudged elastic band of five inner images on 1 of them. The screened hybrid HSE06 then relaxed that route's ends and band again. The values in the double range-separated hybrid HISS are single points on HSE06's structures. The values in r²SCAN+rVV10 and the GGA RPBE are single points on r²SCAN's structures. The periodic images of each stage's fitted dipole are removed by this study's own model of layered dielectrics. Every functional's start, top and end were solved with a search for lower electronic states. This is one step at one site of one model, and another mechanism can be lower. The energies have no vibrations, tunnelling or temperature.", "known_errors": "Against 10 measured activation energies of H₂'s reaction with dangling bonds and of the H's loss, with zero-point terms, HSE06 was 0.35 eV off on average (16% of their size). That missed our marks, but beat predicting no change between like cases. The others' mean misses were: HISS 0.36 eV (17%), r²SCAN 0.39 eV (18%). At the Si and Ge of a channel, its barriers counted from H₂ in the gas were on average 0.33 eV too low (21%), and its energies to free an H atom 0.48 eV too high (18%). Some of the measured barriers count from H₂ dissolved in the oxide, which could move that first error by 0.1 eV (6%) either way. Those are all in Si, SiGe, SiC or SiO₂, and no other material's, passivant's or step's energy was checked. In 162 cases drawn at random, a wider search from another seed found a top over 0.1 eV lower in r²SCAN for 11, by up to 1.05 eV (65% of its barrier). In 124 cases, VASP's r²SCAN barrier on the same structures differed by 0.01 eV on average (0.9%).", "notes": ["In HSE06 and r²SCAN the end's H₂ is stretched, so it is bound to the site and not free.", "In r²SCAN the end lies under 0.03 eV below the top, and so is hardly a minimum."], "conventions": "The reaction energy is the end's less the start's. Each is this route's own local minimum, with the reactants or the products side by side, and their lowest form can lie well under it. Atoms keep their numbers in the clean stack, but for added ones and the site's own H, which follow those, and z runs across the layers. Each near atom is given in one periodic image, so a bond may cross the cell's edge. An IAO charge is an atom's charge in our DFT code's intrinsic atomic orbitals.", "bonds_in_HSE06": {"broken": ["Ga137–H293", "H294–H295"], "formed": ["Ga137–H294", "H293–H295"]}, "barrier_eV": {"HSE06": 0.71, "HISS": 0.72, "r²SCAN": 0.7, "r²SCAN+rVV10": 0.72, "RPBE": 0.78}, "reverse_barrier_eV": {"HSE06": 0.05, "HISS": 0.1, "r²SCAN": 0.0, "r²SCAN+rVV10": 0.0, "RPBE": 0.0}, "reaction_energy_eV": {"HSE06": 0.66, "HISS": 0.62, "r²SCAN": 0.7, "r²SCAN+rVV10": 0.72, "RPBE": 0.78}, "eV over the neutral passivated site alone and H₂ in the gas": {"start": {"HSE06": 0.89, "HISS": 0.91, "r²SCAN": 0.82, "r²SCAN+rVV10": 0.7, "RPBE": 1.17}, "top": {"HSE06": 1.6, "HISS": 1.63, "r²SCAN": 1.53, "r²SCAN+rVV10": 1.43, "RPBE": 1.95}, "end": {"HSE06": 1.55, "HISS": 1.53, "r²SCAN": 1.53, "r²SCAN+rVV10": 1.42, "RPBE": 1.94}}, "agreement_of_the_functionals": {"spread_of_the_barrier": "0.08 eV, or 11% of HSE06's barrier", "all_give_the_reaction_energy_one_sign": true}, "paths": {"HSE06": {"distance_along_it_angstrom": [0.0, 1.05, 2.22, 3.12, 4.21, 5.28, 5.79], "uncorrected_energy_eV": [0.0, 0.27, 0.4, 0.44, 0.48, 0.71, 0.66], "lengths_angstrom": {"Ga137–H293": [1.74, 2.26, 2.67, 2.71, 2.48, 2.76, 2.89], "Ga137–H294": [2.57, 2.38, 2.14, 2.16, 2.11, 1.64, 1.56], "H293–H295": [2.04, 1.75, 1.61, 1.68, 1.45, 0.91, 0.79], "H294–H295": [0.75, 0.75, 0.76, 0.77, 0.77, 1.03, 1.38]}}, "r²SCAN": {"distance_along_it_angstrom": [0.0, 0.05, 1.94, 3.42, 4.14, 5.16, 5.34], "uncorrected_energy_eV": [0.0, 0.0, 0.43, 0.5, 0.53, 0.7, 0.7], "lengths_angstrom": {"Ga137–H293": [1.74, 1.75, 2.55, 2.54, 2.57, 2.8, 2.84], "Ga137–H294": [2.56, 2.54, 2.18, 2.24, 1.99, 1.6, 1.57], "H293–H295": [2.06, 2.05, 1.53, 1.62, 1.36, 0.85, 0.81], "H294–H295": [0.75, 0.75, 0.76, 0.77, 0.78, 1.13, 1.26]}}}, "hydrogen's_vibrations_in_r²SCAN": {"moving_atoms_with_all_others_held": ["H293", "H294", "H295"], "harmonic_modes_per_cm": {"start": [353, 555, 634, 656, 765, 853, 1088, 1370, 4244], "top": [398, 525, 817, 905, 1034, 1105, 1649, 1866, 2906], "end": [427, 555, 790, 866, 946, 1007, 1505, 1912, 3325]}, "note": "The top's unstable mode needs atoms that are held here, so it isn't among these, and the top's zero-point term keeps a mode too many.", "zero_point_energy_to_add_eV": {"barrier": {"H": 0.043, "D": 0.03}, "reverse_barrier": {"H": -0.008, "D": -0.006}, "reaction_energy": {"H": 0.051, "D": 0.036}}}, "rates": {"about": "Estimates as (kT/h) exp(−barrier/kT), with any zero-point term above, and with no entropy or tunnelling. They are for atoms that already lie as at that end, so the supply of a reactant isn't in them. A barrier under 0.15 eV has none, nor has a path with no top between its ends, or an end that is held or that lies over a dip. The isotope ratio is from the harmonic partition functions of the modes above. An error of 0.1 eV is a factor of 18 at 125 °C, and of 6 at 400 °C.", "forward at 125 °C": {"log10_per_second": {"HSE06": 3.4, "HISS": 3.3, "r²SCAN": 3.5, "r²SCAN+rVV10": 3.3, "RPBE": 2.5}, "spread_in_decades": 1.0, "rate_over_that_with_D_for_every_moving_H": 0.9}, "forward at 400 °C": {"log10_per_second": {"HSE06": 7.5, "HISS": 7.4, "r²SCAN": 7.6, "r²SCAN+rVV10": 7.4, "RPBE": 7.0}, "spread_in_decades": 0.6, "rate_over_that_with_D_for_every_moving_H": 1.0}}, "electrons_in_HSE06": {"gap of GaN, eV": 3.21, "start": {"iao_charges": {"H293": -0.2, "H294": 0.06, "H295": -0.01, "Ga137": 0.8}}, "top": {"iao_charges": {"H293": -0.09, "H294": -0.1, "H295": 0.14, "Ga137": 0.76}}, "end": {"iao_charges": {"H293": 0.06, "H294": -0.15, "H295": 0.06, "Ga137": 0.67}}}, "ends_in_HSE06": {"start": [{"atom": "H293", "bonds_angstrom": {"Ga137": 1.744, "Si201": 1.77}, "bond_angles_degrees": [145.2]}, {"atom": "H294", "bonds_angstrom": {"H295": 0.749}}, {"atom": "H295", "bonds_angstrom": {"H294": 0.749}}, {"atom": "Ga137", "bonds_angstrom": {"H293": 1.744, "N124": 1.941, "N132": 1.942, "N121": 1.942}, "bond_angles_degrees": [98.3, 101.9, 106.7, 110.5, 114.4, 125.0]}], "end": [{"atom": "H293", "bonds_angstrom": {"H295": 0.793, "Si201": 1.76}, "bond_angles_degrees": [83.3]}, {"atom": "H294", "bonds_angstrom": {"Ga137": 1.561}}, {"atom": "H295", "bonds_angstrom": {"H293": 0.793}}, {"atom": "Ga137", "bonds_angstrom": {"H294": 1.561, "N121": 1.93, "N132": 1.952, "N124": 1.975}, "bond_angles_degrees": [96.8, 102.7, 110.5, 112.2, 112.5, 121.3]}]}, "near_atoms_in_HSE06_angstrom": {"start": {"H295": [-1.44, 1.13, -0.2], "H293": [0.28, 0.04, -0.2], "H294": [-1.87, 0.56, 0.05], "Si201": [1.71, 0.17, 0.85], "Ga137": [-0.28, -0.14, -1.84], "N272": [2.32, -1.19, -0.11], "N241": [0.82, -0.68, 2.25], "Si203": [-0.79, 0.06, 2.65], "N281": [-0.46, 1.62, 2.19], "N157": [1.77, 2.05, 0.22], "N124": [0.09, 1.67, -2.45], "N291": [-2.31, -0.32, 1.89], "H154": [0.9, -2.96, 0.48], "N132": [0.93, -1.49, -2.53], "N261": [-0.86, 3.23, 0.17], "N240": [-1.8, -2.75, 0.33], "N121": [-2.08, -0.67, -2.35], "Si229": [-2.49, -1.99, 1.63], "H159": [-3.79, 0.35, -0.26], "Ga138": [-1.21, 2.98, -1.71], "Si193": [-1.64, 2.81, 1.63], "Si214": [0.76, 3.55, 0.72], "H186": [-3.39, 1.55, 0.82], "H158": [2.74, 2.28, 0.47], "Ga142": [-2.44, -2.47, -1.62], "Ga136": [-3.48, 0.6, -1.79], "N185": [-3.26, 2.29, 1.52], "N122": [-2.98, 2.42, -2.38], "Ga106": [-2.1, -0.66, -4.35]}, "top, those over 0.1 Å from the start": {"H295": [0.0, 0.0, 0.0], "H293": [0.36, 0.69, 0.47], "H294": [-0.62, -0.68, -0.46], "Si201": [1.8, 0.31, 0.99], "Ga137": [-0.4, -0.24, -2.02], "N272": [2.27, -1.03, -0.07], "N241": [0.88, -0.63, 2.36], "N157": [1.9, 2.17, 0.25], "N261": [-0.81, 3.13, 0.18], "N121": [-2.19, -0.73, -2.5], "H159": [-3.53, 0.37, -0.27], "H158": [2.85, 2.49, 0.45], "Ga106": [-2.15, -0.69, -4.45]}, "end, those over 0.1 Å from the start": {"H295": [0.21, 0.25, 0.17], "H293": [0.23, 0.9, 0.63], "H294": [-0.58, -0.7, -0.44], "Si201": [1.85, 0.33, 1.01], "Ga137": [-0.41, -0.27, -1.94], "N272": [2.28, -0.99, -0.07], "N241": [0.89, -0.6, 2.35], "N281": [-0.44, 1.65, 2.29], "N157": [1.89, 2.14, 0.27], "N261": [-0.8, 3.12, 0.18], "N121": [-2.19, -0.73, -2.51], "H159": [-3.53, 0.37, -0.28], "H158": [2.85, 2.46, 0.46], "Ga106": [-2.15, -0.69, -4.44]}}, "run_times": ["r²SCAN relaxation in our DFT code (292 atoms): 60 s on 16 vCPUs (AMD EPYC).", "r²SCAN single point with a search for lower states in our DFT code, 4 runs (292 to 294 atoms): 124 to 225 s each on 16 vCPUs (AMD EPYC, Intel Xeon).", "sketches of the reaction's routes from a model of springs: 3 s on 2 vCPUs (AMD EPYC).", "searches for saddles and their ends with a learned potential, and not DFT (294 atoms): 121 s on one shared H100.", "r²SCAN single point in our DFT code, 4 runs (294 atoms): 44 to 143 s each on 16 vCPUs (AMD EPYC, Intel Xeon).", "r²SCAN relaxation of a reaction's end in our DFT code, 4 runs (294 atoms): 173 to 474 s each on 16 vCPUs (AMD EPYC, Intel Xeon, Intel Xeon Platinum 8375C).", "r²SCAN elastic band in our DFT code (294 atoms): 1,197 s on 16 vCPUs (AMD EPYC).", "HSE06 relaxation in our DFT code (292 atoms): 520 s on 16 vCPUs (AMD EPYC).", "HSE06 single point with a search for lower states in our DFT code (292 atoms): 599 s on 32 vCPUs (AMD EPYC).", "HSE06 relaxation of a reaction's end in our DFT code, 2 runs (294 atoms): 484 to 1,495 s each on 16 vCPUs (Intel Xeon).", "HSE06 elastic band in our DFT code (294 atoms): 10,104 s on 32 vCPUs (Intel Xeon).", "HSE06 single point with a search for lower states in our DFT code, 3 runs (294 atoms): 39 to 42 s each on one H100.", "HISS single point with a search for lower states in our DFT code, 3 runs (294 atoms): 54 to 75 s each on one H100.", "HISS single point with a search for lower states in our DFT code (292 atoms): 620 s on 32 vCPUs (AMD EPYC).", "RPBE single point with a search for lower states in our DFT code, 4 runs (292 to 294 atoms): 113 to 168 s each on 16 vCPUs (AMD EPYC, Intel Xeon).", "r²SCAN+rVV10 single point with a search for lower states in our DFT code, 4 runs (292 to 294 atoms): 159 to 358 s each on 16 vCPUs (AMD EPYC, Intel Xeon).", "r²SCAN displacements of hydrogen in our DFT code, 3 runs (294 atoms): 760 to 920 s each on 16 vCPUs (AMD EPYC, Intel Xeon)."]}